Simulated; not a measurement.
{"formula": "AlSb", "space_group": "F-43m", "property": "a dopant's or impurity's charge states, levels and formation energy", "of": {"defect": "C on Al's site"}, "series": ["Guests on Al's site in AlSb (F-43m)", "C on Al's site in different crystals"], "results": {"r²SCAN+rVV10": {"method": {"name": "r²SCAN+rVV10 supercell at one k-point, searched from several starting structures in PBEsol, corrected for its size, and set against HSE06's band edges, with the energies of the states that are stable or nearly so from a larger supercell of 128 atoms at four k-points", "program": "VASP 6.6.1 for the supercells and the alignment of the band edges, and our DFT code for the host's permittivities, gap in HSE06 and competing phases, with our own scripts for the search, the relaxations and the size correction", "known_error": "As it's run here, 16 levels of single donors were 0.12 eV from measured ones on average, or 39% of their mean depth. It gave no value for 4 more, which may be the harder ones. The tests of the method as it's run here weren't blind: the calculation, and our rules for which values count, were refined after results on those cases had been seen, though nothing was fitted to them. With earlier builds and no larger supercell, a blind test missed our pass mark on 20 donors, whose depths were 0.15 eV from measured ones on average (75% of the mean depth). Formation energies were checked only for 8 interstitial 3d metals in Si, and were 0.43 eV (16%) from measured ones on average, and mostly too low.", "formation_energies": "They are VASP's, all raised by 0.10 eV, which is our DFT code's difference from it on single points at a charge of 0, each with its own elements. That is because VASP's PAW files here are lighter."}, "values": {"host_band_gap_in_HSE06_eV": 1.76, "stable_charges": [1, 0, -1], "transition_levels": [{"charges": "+1/0", "above_valence_band_eV": 0.69, "below_conduction_band_eV": 1.07}, {"charges": "0/-1", "above_valence_band_eV": 1.11, "below_conduction_band_eV": 0.65}], "formation_energy_with_fermi_level_at_valence_band_top_eV": {"+1": 3.63, "0": 4.32, "-1": 5.43, "-2": 7.49, "-3": 9.46}, "formation_energy_with_fermi_level_in_mid_gap_eV": 4.32, "growth_for_these_energies": {"favours_the_defect": "most", "chemical_potentials_from_elements_at_0_K_eV": {"C": 0.0, "Al": -0.48}, "in_equilibrium_with": ["elemental C", "elemental Sb"]}, "unpaired_electrons": {"+1": 0, "0": 1, "-1": 0}}, "bader_charges": {"method": "Bader's partition of r²SCAN+rVV10's density in our DFT code, on VASP's structures and spins, in units of e. They are usually much smaller than formal charges.", "by_the_cell's_charge": {"+1": {"guest": -1.04, "atom_that_it_replaces": 1.84, "nearest_neighbours": [{"element": "Sb", "count": 4, "mean_charge": -0.9, "in_the_perfect_crystal": -1.84}]}, "0": {"guest": -0.96, "atom_that_it_replaces": 1.84, "nearest_neighbours": [{"element": "Sb", "count": 4, "mean_charge": -1.04, "in_the_perfect_crystal": -1.84}]}, "−1": {"guest": -0.88, "atom_that_it_replaces": 1.84, "nearest_neighbours": [{"element": "Sb", "count": 4, "mean_charge": -1.17, "in_the_perfect_crystal": -1.84}]}}}, "second_code": {"method": "Our DFT code repeated the stable states in r²SCAN+rVV10 as single points on VASP's structures and spins, with its own PAW files and its own energies of the elements. It then searched each for a lower electronic state, with the spin free and the atoms held. The structures, the band edges, any change in a larger supercell and any hydrogen-like estimate are taken from the first calculation, so those aren't checked.", "levels_above_valence_band": {"(+1/0)": {"VASP_eV": 0.69, "dft_eV": 0.7, "difference_as_percent_of_the_gap": 0.7}, "(0/−1)": {"VASP_eV": 1.11, "dft_eV": 1.12, "difference_as_percent_of_the_gap": 0.6}}, "formation_energy_from_the_elements_in_mid_gap": {"VASP_eV": 4.7, "dft_eV": 4.8, "difference_as_percent": 2.1}, "search_by_charge": {"+1": "It found no state more than 0.05 eV lower.", "0": "It found no state more than 0.05 eV lower.", "−1": "It found no state more than 0.05 eV lower."}}, "g0w0": {"method": "Our DFT code ran G₀W₀ from r²SCAN, without spin–orbit coupling, on the host's own cell, with a k-mesh of 4×4×4, and on the defect's closed shells, with the supercell's 54 sites and one k-point. A closed shell's quasiparticle gives the level with the atoms held, and our own code corrects that for the cell's size, taking its charge as a point. VASP's energy of the relaxation that follows is added where an electron leaves, and subtracted where one arrives. A level that takes several electrons at once is the mean of its steps. These levels weren't converged in the cell's size or checked against measurements, and a d or f level can depend strongly on the functional from which G₀W₀ starts.", "host's_gap_eV": 1.95, "levels": {"(+1/0)": {"r²SCAN+rVV10's_level_as_percent_of_HSE06's_gap": 39, "G₀W₀'s_level_above_its_valence_band_eV": 0.8, "as_percent_of_its_gap": 41, "steps": [{"from_charge": 1, "to_charge": 0, "G₀W₀'s_level_with_the_atoms_held_eV": 0.78, "r²SCAN+rVV10's_relaxation_energy_eV": 0.14, "change_in_a_larger_supercell_eV": 0.16}]}, "(0/−1)": {"r²SCAN+rVV10's_level_as_percent_of_HSE06's_gap": 63, "G₀W₀'s_level_above_its_valence_band_eV": 1.21, "as_percent_of_its_gap": 62, "steps": [{"from_charge": -1, "to_charge": 0, "G₀W₀'s_level_with_the_atoms_held_eV": 1.0, "r²SCAN+rVV10's_relaxation_energy_eV": 0.09, "change_in_a_larger_supercell_eV": 0.12}]}}}}, "HSE06": {"method": {"name": "HSE06 supercell at one k-point, with the atoms relaxed from where r²SCAN+rVV10 left them after a search in PBEsol, and corrected for its size, with r²SCAN+rVV10's changes of energy in a larger supercell of 128 atoms at four k-points", "program": "Our DFT code, after the semilocal runs in VASP 6.6.1, with our own scripts for the search, the relaxations and the size correction", "known_error": "As it's run here, 19 levels of single donors were 0.10 eV from measured ones on average, or 32% of their mean depth. It gave no value for 1 more, which may be the harder ones. The tests of the method as it's run here weren't blind: the calculation, and our rules for which values count, were refined after results on those cases had been seen, though nothing was fitted to them. With an earlier build of VASP, no larger supercell and the atoms held, a blind test missed our pass mark on 20 donors, whose depths were 0.13 eV from measured ones on average (59% of the mean depth)."}, "values": {"host_band_gap_eV": 1.76, "stable_charges": [1, 0, -1], "transition_levels": [{"charges": "+1/0", "above_valence_band_eV": 0.73, "below_conduction_band_eV": 1.03}, {"charges": "0/-1", "above_valence_band_eV": 1.1, "below_conduction_band_eV": 0.66}], "capture_of_a_carrier": {"check_of_the_relaxation_energy": {"method": "r²SCAN+rVV10 in VASP, on its own structures, corrected for each cell's size", "in_the_first_supercell_at_one_k_point_eV": 0.14, "in_128_atoms_with_four_k_points_eV": 0.08, "note": "If the defect's level is nearly degenerate, those four can hide a real Jahn–Teller distortion, and that cell's value may itself be too low."}, "doubt": "In r²SCAN+rVV10 a larger supercell with four k-points makes the relaxation energy 43% lower. If the defect's level is nearly degenerate, those four can hide a real Jahn–Teller distortion, and that cell's value may itself be too low. Neither cell's value is known to be right. This capture's own is the first cell's, so it and the distance, Huang–Rhys factor, barrier and emission that go with it can't be trusted. The zero-phonon line doesn't depend on it.", "charge_before": 1, "captures": "electron", "zero_phonon_line_eV": 1.03, "relaxation_energy_eV": 0.11, "mean_phonon_energy_meV": 32, "huang_rhys_factor": null, "classical_barrier_to_nonradiative_capture_eV": null, "emission_peak_if_radiative_eV": null, "emission_width_at_300_K_eV": null}}}, "DD-RSH-CAM": {"method": {"name": "DD-RSH-CAM supercell at one k-point, with the atoms relaxed from where r²SCAN+rVV10 left them after a search in PBEsol, and corrected for its size, with r²SCAN+rVV10's changes of energy in a larger supercell of 128 atoms at four k-points", "program": "Our DFT code, after the semilocal runs in VASP 6.6.1, with our own scripts for the search, the relaxations and the size correction", "known_error": "As it's run here, 20 levels of single donors were 0.15 eV from measured ones on average, or 50% of their mean depth, and mostly too deep. The tests of the method as it's run here weren't blind: the calculation, and our rules for which values count, were refined after results on those cases had been seen, though nothing was fitted to them. With an earlier build of VASP, no larger supercell and the atoms held, a blind test missed our pass mark on 17 donors, whose depths were 0.19 eV from measured ones on average (79% of the mean depth)."}, "values": {"host_band_gap_eV": 1.79, "stable_charges": [1, 0, -1], "transition_levels": [{"charges": "+1/0", "above_valence_band_eV": 0.68, "below_conduction_band_eV": 1.11}, {"charges": "0/-1", "above_valence_band_eV": 1.06, "below_conduction_band_eV": 0.73}]}}}, "formation_energy_from_the_elements_in_mid_gap": {"about": "The guest comes from its element at 0 K, and any atom that it replaces returns to its own, so no compound limits their chemical potentials. The Fermi level is in the middle of HSE06's gap, and each method has its own lowest charge there. The elements have r²SCAN's structures and magnetic orders in each method, but for weak moments and moves worth under 0.05 eV, and any change that r²SCAN found in a larger supercell is added in each. Unless it's noted otherwise, the r²SCAN and rev-vdW-DF2 values are VASP's, shifted by our DFT code's difference from it on single points in r²SCAN. The HSE06 value comes from the same code and supercells as its levels, with no dispersion forces. The rev-vdW-DF2 value comes from single points in VASP on r²SCAN's structures and spins, at each charge within 0.5 eV of the lowest in r²SCAN. HSE06's and rev-vdW-DF2's formation energies haven't been checked against measurements.", "r²SCAN+rVV10": {"program": "VASP, shifted towards our DFT code", "charge": 0, "energy_eV": 4.8}, "HSE06": {"program": "our DFT code", "charge": 0, "energy_eV": 5.09, "by_charge_with_fermi_level_at_valence_band_top_eV": {"+1": 4.36, "0": 5.09, "−1": 6.19}}, "rev-vdW-DF2": {"program": "VASP, shifted towards our DFT code", "charge": 0, "energy_eV": 4.35}, "agreement": {"on_the_sign": "they agree", "spread_eV": 0.74, "spread_as_percent_of_the_mean_size": 16}}, "explaining_quantities": {"about": "These are for the first supercell, and the charges that came out stable, except those whose energy is only an estimate. Each functional relaxes from the last one's structure, and stops once it's predicted to gain under 8 meV more (16 in r²SCAN, after its first step), so distances may be a few hundredths of an Å off its own minimum, or still the last one's. One k-point can split bonds that should be equal, by as much as 6% for a soft centre in a narrow gap, and so a splitting of that size doesn't show a real distortion. A guest's move off its site may be false too. Orbitals are Kohn–Sham ones at the supercell's one k-point, which misses the band edges, and count from that functional's own valence-band top with no correction for the cell's charge, so they aren't transition levels. The nearest atoms needn't all be bonded.", "host_band_edges_on_r²SCAN+rVV10's_structure_with_the_mean_potentials_aligned": {"r²SCAN+rVV10": {"valence_band_top_eV": 0.0, "conduction_band_bottom_eV": 1.42}, "HSE06": {"valence_band_top_eV": -0.26, "conduction_band_bottom_eV": 1.49}}, "host_static_permittivity_in_r²SCAN_principal_values": [11.5, 11.5, 11.5], "r²SCAN+rVV10": {"moments_and_shares": "within VASP's atomic spheres", "nearest_atoms_of_the_replaced_atom_Å": {"Sb": [2.67, 2.67, 2.67, 2.67]}, "by_charge": {"+1": {"nearest_atoms_Å": {"Sb": [2.33, 2.33, 2.34, 2.34]}, "guest_off_its_site_Å": 0.01, "largest_move_of_a_host_atom_Å": 0.34, "the_cell's_moment_μB": 0, "highest_filled_orbital": {"eV": -0.13, "percent_on_the_guest": 1}, "lowest_empty_orbital": {"eV": 0.46, "percent_on_the_guest": 25}}, "0": {"nearest_atoms_Å": {"Sb": [2.34, 2.35, 2.36, 2.37]}, "guest_off_its_site_Å": 0.02, "largest_move_of_a_host_atom_Å": 0.34, "the_cell's_moment_μB": 1, "moment_on_the_guest_μB": 0.14, "highest_filled_orbital": {"eV": 0.35, "percent_on_the_guest": 24}, "lowest_empty_orbital": {"eV": 0.66, "percent_on_the_guest": 25}}, "-1": {"nearest_atoms_Å": {"Sb": [2.35, 2.36, 2.39, 2.39]}, "guest_off_its_site_Å": 0.06, "largest_move_of_a_host_atom_Å": 0.36, "the_cell's_moment_μB": 0, "highest_filled_orbital": {"eV": 0.57, "percent_on_the_guest": 25}, "lowest_empty_orbital": {"eV": 1.7, "percent_on_the_guest": 16}}}}, "HSE06": {"moments_and_shares": "Hirshfeld's and Voronoi's, in our DFT code", "nearest_atoms_of_the_replaced_atom_Å": {"Sb": [2.67, 2.67, 2.67, 2.67]}, "by_charge": {"+1": {"nearest_atoms_Å": {"Sb": [2.32, 2.32, 2.34, 2.34]}, "guest_off_its_site_Å": 0.03, "largest_move_of_a_host_atom_Å": 0.35, "the_cell's_moment_μB": 0, "highest_filled_orbital": {"eV": -0.18, "percent_on_the_guest": 1}, "lowest_empty_orbital": {"eV": 0.88, "percent_on_the_guest": 14}}, "0": {"no_atom_moved_in_this_functional": true, "nearest_atoms_Å": {"Sb": [2.34, 2.35, 2.36, 2.37]}, "guest_off_its_site_Å": 0.02, "largest_move_of_a_host_atom_Å": 0.34, "the_cell's_moment_μB": 1, "moment_on_the_guest_μB": 0.14, "highest_filled_orbital": {"eV": 0.48, "percent_on_the_guest": 14}, "lowest_empty_orbital": {"eV": 1.06, "percent_on_the_guest": 14}}, "-1": {"no_atom_moved_in_this_functional": true, "nearest_atoms_Å": {"Sb": [2.35, 2.36, 2.39, 2.39]}, "guest_off_its_site_Å": 0.06, "largest_move_of_a_host_atom_Å": 0.36, "the_cell's_moment_μB": 0, "highest_filled_orbital": {"eV": 0.67, "percent_on_the_guest": 14}, "lowest_empty_orbital": {"eV": 2.05, "percent_on_the_guest": 7}}}}, "DD-RSH-CAM": {"moments_and_shares": "Hirshfeld's and Voronoi's, in our DFT code", "nearest_atoms_of_the_replaced_atom_Å": {"Sb": [2.67, 2.67, 2.67, 2.67]}, "by_charge": {"+1": {"nearest_atoms_Å": {"Sb": [2.32, 2.32, 2.34, 2.34]}, "guest_off_its_site_Å": 0.03, "largest_move_of_a_host_atom_Å": 0.35, "the_cell's_moment_μB": 0, "highest_filled_orbital": {"eV": -0.18, "percent_on_the_guest": 1}, "lowest_empty_orbital": {"eV": 0.88, "percent_on_the_guest": 13}}, "0": {"no_atom_moved_in_this_functional": true, "nearest_atoms_Å": {"Sb": [2.34, 2.35, 2.36, 2.37]}, "guest_off_its_site_Å": 0.02, "largest_move_of_a_host_atom_Å": 0.34, "the_cell's_moment_μB": 1, "moment_on_the_guest_μB": 0.15, "highest_filled_orbital": {"eV": 0.38, "percent_on_the_guest": 13}, "lowest_empty_orbital": {"eV": 1.07, "percent_on_the_guest": 14}}, "-1": {"no_atom_moved_in_this_functional": true, "nearest_atoms_Å": {"Sb": [2.35, 2.36, 2.39, 2.39]}, "guest_off_its_site_Å": 0.06, "largest_move_of_a_host_atom_Å": 0.36, "the_cell's_moment_μB": 0, "highest_filled_orbital": {"eV": 0.57, "percent_on_the_guest": 14}, "lowest_empty_orbital": {"eV": 2.09, "percent_on_the_guest": 6}}}}}, "structure": {"host": {"relaxed_in": "r²SCAN+rVV10", "relaxed_by": "our DFT code", "cell": {"a": 6.158}, "sites": [["Al", "4a", 0, 0, 0], ["Sb", "4c", 0.25, 0.25, 0.25]], "starting_structure": "a measured one from the Crystallography Open Database"}, "defect_in_r²SCAN+rVV10": {"supercell_vectors_Å": [[9.237, 0.0, -9.237], [0.0, 9.237, -9.237], [9.237, 9.237, 0.0]], "the_16_nearest_atoms_from_the_guest_by_charge_Å": {"+1": [["Sb", -1.34, -1.34, 1.34], ["Sb", 1.35, -1.34, -1.34], ["Sb", -1.35, 1.36, -1.35], ["Sb", 1.35, 1.36, 1.35], ["Al", 3.03, 0.05, -3.03], ["Al", -3.03, 0.05, 3.03], ["Al", -3.03, 3.04, 0.04], ["Al", -3.04, -3.03, -0.03], ["Al", 3.03, 3.04, -0.04], ["Al", 0.03, -3.03, 3.05], ["Al", -0.03, -3.03, -3.04], ["Al", 3.05, -3.03, 0.04], ["Al", 0.05, 3.05, -3.03], ["Al", 3.04, -0.03, 3.04], ["Al", -3.04, -0.03, -3.04], ["Al", -0.04, 3.05, 3.04]], "0": [["Sb", -1.34, 1.39, -1.33], ["Sb", 1.34, 1.38, 1.34], ["Sb", 1.4, -1.32, -1.38], ["Sb", -1.38, -1.32, 1.39], ["Al", -3.02, 0.01, -3.02], ["Al", 0.02, -3.01, -3.03], ["Al", -3.03, -3.01, 0.02], ["Al", -0.01, -3.01, 3.04], ["Al", 3.03, 0.0, 3.03], ["Al", 3.04, -3.01, -0.01], ["Al", 0.02, 3.05, -3.02], ["Al", -3.02, 3.04, 0.03], ["Al", 3.03, 3.04, -0.02], ["Al", -0.02, 3.04, 3.03], ["Al", 3.05, 0.02, -3.04], ["Al", -3.04, 0.02, 3.05]], "-1": [["Sb", -1.33, 1.43, -1.32], ["Sb", 1.34, 1.41, 1.33], ["Sb", 1.44, -1.3, -1.4], ["Sb", -1.41, -1.3, 1.43], ["Al", -3.0, 0.07, -2.99], ["Al", 0.07, -2.97, -3.02], ["Al", -3.03, -2.98, 0.07], ["Al", 3.01, 0.05, 3.01], ["Al", -0.05, -2.98, 3.05], ["Al", 3.05, -2.98, -0.04], ["Al", 0.01, 3.07, -3.0], ["Al", 0.0, 3.05, 3.02], ["Al", -3.01, 3.06, 0.01], ["Al", 3.02, 3.06, 0.0], ["Al", 3.06, 0.01, -3.04], ["Al", -3.05, 0.01, 3.06]]}}}, "notes": {"on all the methods": ["Charges from +1 to −3 were calculated, in a supercell of 54 atoms whose images lie 13.1 Å apart. There, at one mean-value k-point, away from Γ, VASP relaxed 57 defect structures with PBEsol, and then, with r²SCAN+rVV10, the best at each charge that the defect held. A relaxation stops, often at its first step in the second functional, once it is predicted to gain under 4 meV more in the first or 8 meV in the second (16 after its first step), and that gain is counted. One that runs out of steps may have up to 50 meV left. The size correction (after Kumagai and Oba) uses a static permittivity of 11.5. Of the structures in PBEsol, 32 began from random distortions, at charges of +1, 0, −1 and −2. Where PBEsol left other forms near the best there, the lowest few were relaxed in r²SCAN+rVV10 too. Last, five in PBEsol began from the best structure of a nearby charge. That stage found no clearly lower state that is counted.", "Only the nearest neighbours are listed, so longer bonds may be left out.", "Every value leaves out spin–orbit coupling, which in r²SCAN+rVV10 narrows the host's gap by 0.21 eV (14%).", "The host was relaxed with its symmetry kept. On a coarser k-mesh that both codes took, VASP's gap with the supercell's PAW files differs from our DFT code's in HSE06 by +0.052 eV (+3.0%), and in DD-RSH-CAM by +0.204 eV (+11.4%). The conduction-band bottom is set by our DFT code's gap, so depths below it from VASP's cells would change by as much against VASP's own.", "DD-RSH-CAM's share of exact exchange comes from the electronic permittivity in r²SCAN, and wasn't made self-consistent. Fitted to the screening in the random-phase approximation on r²SCAN's bands, its inverse range is 1.14 Å⁻¹.", "The search can still miss a lower structure. In 91 settled defects of a random sample, twelve further random starting structures at each charge that they held lowered the least energy at some Fermi level by over 0.1 eV in 11, in r²SCAN's first supercell. The median of those falls was 0.4 eV (17% of the gap), and the largest 1.9 eV. Counting unstable charges too, 27 of 424 states fell by over 0.1 eV. This record's values include no such further random structures.", "To scale any error here, 0.1 eV is 5.7% of this crystal's gap in HSE06. The tests and other runs of ours that the methods' notes cite mostly used earlier builds of the programs."], "on r²SCAN+rVV10": ["Aligned by the mean electrostatic potential, HSE06's valence-band top lies 0.26 eV below r²SCAN+rVV10's, and its conduction-band bottom 0.07 eV above r²SCAN+rVV10's, whose gap is 1.42 eV with the supercell's settings. Unless it is said below, a deep level stays put while those edges move, so its depth changes by that edge's shift.", "With r²SCAN+rVV10, VASP also relaxed the states that are stable or nearly so in a larger supercell, of 128 atoms whose images lie 17.4 Å apart, and corrected them likewise. That changed their energies by −0.21 eV at +1, −0.05 eV at 0 and +0.07 eV at −1. In that cell they and the perfect crystal were last relaxed with four k-points in place of one, which by itself changed their energies by up to 0.04 eV. The results include those changes, while the structures and the relaxation that follows a capture are the first cell's. Any other charge takes the change of the nearest one that was repeated. Counting from the valence-band top, the first cell alone gave (+1/0) at 0.53 eV; (0/−1) at 0.98 eV. A still larger cell might move (+1/0) and (0/−1) by up to as much again, either way.", "At a charge of +1, it has 4 Sb at 2.33 Å, where Al had 4 Sb at 2.67 Å. At a charge of 0, with one unpaired electron and 33% of the atoms' spin on one C, it has 4 Sb at 2.36 Å, where Al had 4 Sb at 2.67 Å. At a charge of −1, it has 4 Sb at 2.35 to 2.39 Å, where Al had 4 Sb at 2.67 Å.", "The atoms then move, by 1.5 amu^½ Å in mass-weighted distance, and give 0.14 eV to phonons. By the forces that set off that motion, the phonons' mean energy is 31 meV. Any error in HSE06's gap passes into these energies. In our tests of an earlier version of this method in GaN, emission peaks were 0.15 to 0.9 eV too low, or 4 to 26% of its gap. In r²SCAN+rVV10 a larger supercell with four k-points makes the relaxation energy 43% lower. If the defect's level is nearly degenerate, those four can hide a real Jahn–Teller distortion, and that cell's value may itself be too low. Neither cell's value is known to be right. This capture's own is the first cell's, so it and the distance, Huang–Rhys factor, barrier and emission that go with it can't be trusted. The zero-phonon line doesn't depend on it.", "The chemical potentials rest on energies at 0 K in r²SCAN+rVV10, by our DFT code, of the elements, the host and any competing phases, each relaxed within its symmetry and searched for lower magnetic states in small cells. Those phases were picked from lists of known and predicted crystals by earlier calculations and learned potentials' estimates, so one may have been missed. Unmeasured cells that seem to be only the host with a little of the guest weren't counted."], "on HSE06": ["Our DFT code then relaxed the perfect cell and five of the defect's structures in HSE06, on the same lattice but without dispersion forces. The perfect cell's atoms hardly moved. The valence-band top is the perfect cell's highest level, moved by HSE06's step from its k-point to the true top, and the gap of 1.8 eV is HSE06's by our DFT code.", "At each structure's end our DFT code searched for a lower electronic state, with the net spin free. The atoms were held in that search, so it can miss a state that is lower only once they have moved. For the states that count it found none more than 0.03 eV lower.", "With r²SCAN+rVV10, VASP also relaxed the states that are stable or nearly so in a larger supercell, of 128 atoms whose images lie 17.4 Å apart, and corrected them likewise. That changed their energies by −0.21 eV at +1, −0.05 eV at 0 and +0.07 eV at −1. In that cell they and the perfect crystal were last relaxed with four k-points in place of one, which by itself changed their energies by up to 0.04 eV. HSE06 wasn't run in that cell, and its energies at those charges are given the same changes. A still larger cell might move a level by up to as much again, either way. Any other charge takes the change of the nearest one that was repeated.", "As the Fermi level rises through the gap, the defect's charge goes from +1 to 0, then −1. (+1/0) lies 0.73 eV above the valence-band top and 1.03 eV below the conduction-band bottom. (0/−1) lies 1.10 eV above the valence-band top and 0.66 eV below the conduction-band bottom.", "Counting from the valence-band top, the study from r²SCAN+rVV10's energies, in the same gap, has (+1/0) at 0.69 eV; (0/−1) at 1.11 eV.", "At a charge of +1, it has 4 Sb at 2.33 Å, where Al had 4 Sb at 2.67 Å. At a charge of 0, with one unpaired electron and 58% of the atoms' spin on one C and four Sb, it has 4 Sb at 2.36 Å, where Al had 4 Sb at 2.67 Å. At a charge of −1, it has 4 Sb at 2.35 to 2.39 Å, where Al had 4 Sb at 2.67 Å.", "The defect's own relaxation in HSE06 gained 0.00 eV at +1, 0.00 eV at 0, 0.00 eV at −1, 0.01 eV at −2 and 0.01 eV at −3.", "At a charge of +1 the defect can capture an electron from the conduction-band bottom, which frees 1.03 eV. The atoms then move, by 1.5 amu^½ Å in mass-weighted distance, and give 0.11 eV to phonons. By the forces that set off that motion, the phonons' mean energy is 32 meV. Any error in HSE06's gap passes into these energies. This hybrid's light, as it's calculated here, wasn't checked against measurement. In r²SCAN+rVV10 a larger supercell with four k-points makes the relaxation energy 43% lower. If the defect's level is nearly degenerate, those four can hide a real Jahn–Teller distortion, and that cell's value may itself be too low. Neither cell's value is known to be right. This capture's own is the first cell's, so it and the distance, Huang–Rhys factor, barrier and emission that go with it can't be trusted. The zero-phonon line doesn't depend on it."], "on DD-RSH-CAM": ["Our DFT code then relaxed the perfect cell and five of the defect's structures in DD-RSH-CAM, on the same lattice but without dispersion forces. The perfect cell's atoms hardly moved. The valence-band top is the perfect cell's highest level, moved by DD-RSH-CAM's step from its k-point to the true top, and the gap of 1.8 eV is DD-RSH-CAM's by our DFT code. DD-RSH-CAM's share of exact exchange falls from 100% at short range to 10% at long range, which is the inverse of the crystal's electronic permittivity, and is half way between at 0.4 Å.", "At each structure's end our DFT code searched for a lower electronic state, with the net spin free. The atoms were held in that search, so it can miss a state that is lower only once they have moved. For the states that count it found none more than 0.03 eV lower.", "With r²SCAN+rVV10, VASP also relaxed the states that are stable or nearly so in a larger supercell, of 128 atoms whose images lie 17.4 Å apart, and corrected them likewise. That changed their energies by −0.21 eV at +1, −0.05 eV at 0 and +0.07 eV at −1. In that cell they and the perfect crystal were last relaxed with four k-points in place of one, which by itself changed their energies by up to 0.04 eV. DD-RSH-CAM wasn't run in that cell, and its energies at those charges are given the same changes. A still larger cell might move a level by up to as much again, either way. Any other charge takes the change of the nearest one that was repeated.", "Counting from the valence-band top, the study from r²SCAN+rVV10's energies, in HSE06's gap of 1.8 eV, has (+1/0) at 0.69 eV; (0/−1) at 1.11 eV.", "At a charge of +1, it has 4 Sb at 2.33 Å, where Al had 4 Sb at 2.67 Å. At a charge of 0, with one unpaired electron and 58% of the atoms' spin on one C and four Sb, it has 4 Sb at 2.36 Å, where Al had 4 Sb at 2.67 Å. At a charge of −1, it has 4 Sb at 2.35 to 2.39 Å, where Al had 4 Sb at 2.67 Å.", "The defect's own relaxation in DD-RSH-CAM gained 0.00 eV at +1, 0.00 eV at 0, 0.00 eV at −1, 0.01 eV at −2 and 0.01 eV at −3.", "The atoms then move, by 1.4 amu^½ Å in mass-weighted distance, and give 0.10 eV to phonons, so the emission peaks at 0.96 eV. By the forces that set off that motion, the phonons' mean energy is 35 meV, and so the Huang–Rhys factor is 2.8. That makes the band 0.14 eV wide at half its height in the cold, and 0.18 eV at 300 K. The two states' parabolas cross 2.3 eV up, which is the classical barrier to capture without light. Any error in DD-RSH-CAM's gap passes into these energies. Stiff modes rule the phonons' mean energy, so the Huang–Rhys factor is a lower bound. This hybrid's light, as it's calculated here, wasn't checked against measurement."]}, "run_times": ["HSE06 single point, with a search for lower states, in our DFT code, 2 runs (54 atoms): 12 to 16 s each on one H200.", "HSE06 relaxation, with a search for lower states, in our DFT code, 6 runs (54 atoms): 9 to 21 s each on one H200.", "HSE06 band edges of the host in our DFT code (2 atoms): 7 s on 16 vCPUs (AMD EPYC).", "DD-RSH-CAM single point, with a search for lower states, in our DFT code, 2 runs (54 atoms): 16 to 20 s each on one H200.", "DD-RSH-CAM relaxation, with a search for lower states, in our DFT code, 6 runs (54 atoms): 15 to 29 s each on one H200.", "DD-RSH-CAM band edges of the host in our DFT code (2 atoms): 8 s on 16 vCPUs (AMD EPYC).", "HSE06 single point of a reference in our DFT code, 2 runs (1 to 4 atoms): 7 to 16 s each on 8 vCPUs (AMD EPYC).", "r²SCAN+rVV10 single point, with a search for lower states, in our DFT code, 4 runs (54 atoms): 33 to 95 s each on 8 vCPUs (AMD EPYC, Intel Xeon).", "r²SCAN+rVV10 single point of a reference in our DFT code, 2 runs (1 to 4 atoms): 4 s each on 8 vCPUs (AMD EPYC).", "G₀W₀ of the host in our DFT code (2 atoms): 7 s on 16 vCPUs (AMD EPYC).", "G₀W₀ of a doped supercell in our DFT code, 2 runs (54 atoms): 131 to 139 s each on 16 vCPUs (Intel Xeon)."]}